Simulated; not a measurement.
{"material": "amorphous Ge₄₄Te₅₀Se₆", "nominal_atomic_percent": {"Ge": 44.0, "Se": 6.0, "Te": 50.0}, "how_its_cells_were_made": "A learned potential (a NEP) cooled 6 melts of about 100 atoms (starting temperature 1200 K) at 0.7 to 6.3 K/ps, under 0.3 GPa, and another, PET-MAD, annealed them. VASP, in r²SCAN+rVV10 without spin, then relaxed each glass's atoms and volume at 0 K. The melts were cooled under a load, which was chosen to bring six trial glasses near their measured densities. So fast a quench leaves more disorder than a real glass has, and the composition may really crystallise or unmix.", "cell": "Number 2 of 6. One cell's values scatter about the glass's.", "atoms_in_the_cell": {"Ge": 44, "Se": 6, "Te": 50}, "structure": {"method": "A learned potential's quench, last relaxed in r²SCAN+rVV10 by our DFT code.", "cubic_cell_side_angstrom": 14.538, "positions_angstrom": {"Ge": [[9.65, 7.01, 2.94], [6.52, 0.29, 7.03], [11.44, 0.25, 12.88], [10.11, 3.61, 11.28], [4.53, 7.72, 8.55], [7.87, 11.58, 8.31], [13.54, 11.22, 10.16], [10.81, 11.2, 3.34], [5.7, 4.24, 6.45], [13.94, 7.57, 9.17], [9.7, 1.73, 9.53], [0.42, 6.11, 14.12], [5.6, 4.6, 13.68], [12.06, 7.19, 2.24], [9.71, 11.98, 0.33], [2.66, 9.86, 9.1], [3.65, 2.29, 11.36], [4.32, 13.31, 9.98], [13.35, 1.42, 2.97], [5.89, 0.88, 4.62], [2.65, 13.58, 13.98], [7.25, 9.23, 10.93], [2.87, 9.37, 12.88], [9.51, 5.86, 8.05], [14.11, 0.02, 0.98], [10.3, 8.99, 9.89], [2.35, 9.04, 1.78], [11.75, 3.51, 0.34], [0.11, 5.73, 7.39], [13.4, 12.85, 5.46], [6.74, 5.12, 9.84], [13.77, 1.75, 6.55], [6.66, 8.44, 0.66], [0.85, 13.25, 12.31], [8.27, 0.65, 0.26], [6.95, 10.04, 2.56], [13.03, 2.89, 9.48], [2.58, 13.71, 6.8], [2.26, 14.15, 4.4], [6.85, 6.27, 5.65], [6.76, 3.8, 2.66], [1.13, 4.79, 11.94], [14.02, 6.19, 3.39], [6.35, 11.92, 13.45]], "Se": [[11.78, 3.28, 2.72], [3.1, 3.94, 13.28], [1.41, 11.2, 11.15], [5.71, 2.74, 0.73], [7.76, 9.71, 13.45], [0.74, 8.55, 14.36]], "Te": [[1.75, 7.07, 10.64], [9.16, 6.04, 10.86], [11.01, 3.42, 7.84], [4.51, 3.19, 4.36], [7.53, 2.72, 7.47], [0.24, 9.73, 7.85], [7.48, 12.48, 1.95], [1.03, 2.04, 4.5], [2.09, 0.96, 1.06], [4.2, 7.58, 0.25], [5.41, 7.18, 11.09], [7.09, 8.12, 7.45], [3.57, 11.27, 0.39], [3.84, 1.12, 7.92], [3.95, 11.58, 7.41], [1.1, 4.86, 1.81], [11.84, 10.86, 5.86], [9.22, 5.36, 4.92], [4.69, 0.08, 12.67], [8.66, 13.28, 12.65], [12.1, 0.46, 9.84], [13.1, 4.79, 5.43], [4.01, 5.01, 8.27], [10.26, 11.64, 9.57], [12.57, 4.61, 11.35], [0.53, 8.27, 4.48], [1.13, 0.86, 10.92], [12.19, 6.16, 14.32], [4.9, 9.69, 4.12], [12.97, 12.46, 12.96], [11.37, 7.78, 7.64], [8.12, 1.47, 3.4], [11.8, 0.29, 4.8], [0.11, 13.74, 7.68], [0.89, 3.39, 8.46], [8.99, 9.29, 4.11], [2.2, 6.59, 6.03], [9.32, 3.21, 13.81], [8.45, 13.14, 6.14], [6.92, 13.87, 9.53], [6.54, 3.07, 11.59], [0.6, 12.33, 3.56], [5.08, 10.87, 11.17], [4.55, 13.62, 3.23], [12.47, 9.7, 1.8], [12.68, 8.86, 11.29], [8.28, 6.41, 0.74], [10.75, 14.38, 1.09], [5.26, 6.96, 3.7], [13.56, 2.01, 13.71]]}}, "density": {"method": "The volume that VASP's r²SCAN+rVV10 gave after the learned potential's quench.", "known_error": "It was about 4% under the measured density in 32 chalcogenide glasses and films.", "g_per_cm3": 5.43}, "thermal_conductivity": {"method": "Calculated by the harmonic theory of Allen and Feldman, in r²SCAN+rVV10 without spin, by our plane-wave PAW DFT code. That relaxed the cell's atoms again at its volume, to 0.003 eV/Å, and found its force constants by perturbation theory, at 300 eV and Γ. They were interpolated to 4×4×4 wavevectors. The long-ranged forces of the Born charges are left out in this cell, where the filled and empty levels at that k-point, which may be a defect's, lie within 0.5 eV, and the levels there are smeared by 0.05 eV. A mode's diffusivity sums its couplings to the others by the heat flux, and we gave that sum's delta function a Gaussian's standard deviation of 0.31 meV, which is four spacings of the lower half of the modes. The modes have Bose–Einstein statistics, and the structure is frozen at every temperature. Anharmonicity, the long free paths of sound waves, any electrons' heat and a film's interfaces are left out.", "known_error": "It usually reads low, and it failed its check on changes. For about 35 chalcogenide glasses and films at room temperature, it gave a median of about 0.75 of the measured value, and 0.6 to 1.15 for eight in ten. Most bulk selenides read about 0.7, as did Ge₂Sb₂Te₅, the best-measured film, while one laboratory's films and two Te-rich glasses mostly read high. It followed the changes among bulk Ge–Ga–Se glasses, but among like tellurides it did worse than assuming none. Other temperatures are unchecked, and many such glasses soften or crystallise below 600 K.", "at_300_k_w_per_m_k": 0.164, "along_x_y_and_z_at_300_k_w_per_m_k": [0.176, 0.155, 0.16], "by_temperature_w_per_m_k": {"100 K": 0.152, "150 K": 0.159, "200 K": 0.162, "250 K": 0.163, "300 K": 0.164, "400 K": 0.164, "500 K": 0.165, "600 K": 0.165}}, "notes_on_the_results": {"remarks": ["4 of the 6 melts showed Bragg peaks at first, and ended amorphous only when cooled again, faster."]}, "run_times": ["r²SCAN+rVV10 relaxation, perturbation theory and Allen–Feldman sums in our DFT code (100 atoms): 899 s on 16 vCPUs (AMD EPYC)."]}